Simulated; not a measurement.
{"formula": "RuSbAs", "space_group": "P2_1/c", "property": "orbital make-up of the electronic states", "method": {"name": "r²SCAN, with Löwdin's projections of the states", "program": "our DFT code", "known_error": "In our tests on 61 crystals, our DFT code and VASP agreed within 0.05 eV on a centre and 1 point on a share nine times in ten, but another choice of orbitals often changes a share by 10 to 60% of itself, and typically moves a centre by 0.1 eV, or by 0.3 for an early metal's d and 0.7 for a metal's p."}, "notes": ["Our DFT code projects the states on free atoms' orbitals, made orthogonal by Löwdin's method, and our own script averages over energy, so counts and shares are approximate.", "A shell's centre is the mean energy of the middle 80% of its filled states, over all its element's atoms, and its marks are the means around their 10% and 90% points. Its count includes its share of the bonds, so a formally empty shell has one too.", "Energies are from the valence-band top, and states are counted down to −12 eV, or −17 for Sb 5s, Sb 5p, As 4s and As 4p. A shell may have gaps between its marks, so its centre is a mean and needn't be a level. Weight in a distant band can pull a mark far out, and the centre too.", "The shares of the highest filled and the lowest empty state are means over any states that are degenerate with them. Those within 0.3 eV can differ, since a flatter band nearby can outweigh that state.", "The rest of the states lies in shells that aren't named, such as most elements' outer s, or in no orbital, as between the atoms. Most metals' empty p shells aren't projected on, so their neighbours' counts and shares take in part of that weight.", "These states are calculated without spin–orbit coupling, which would split Sb 5p."], "caution": "The crystal's structure or ground state is in some doubt; see the notes after the results.", "structure": {"cell": {"a": 6.205, "b": 6.464, "c": 6.505, "beta": 118.49}, "sites": [["Ru", "4e", 0.2368, 0.0066, 0.4916], ["Sb", "4e", 0.335, 0.6342, 0.6668], ["As", "4e", 0.1575, 0.1402, 0.8128]], "relaxed_in": "r²SCAN", "starting_structure": "a calculated one from the Alexandria database"}, "values": {"filled_shells": {"Ru 4d": {"electrons_per_atom": 7.5, "centre_eV": -2.27, "lower_mark_eV": -5.0, "upper_mark_eV": -0.7}, "Sb 5s": {"electrons_per_atom": 1.6, "centre_eV": -9.18, "lower_mark_eV": -11.8, "upper_mark_eV": -4.5}, "Sb 5p": {"electrons_per_atom": 3.0, "centre_eV": -3.2, "lower_mark_eV": -7.4, "upper_mark_eV": -0.7}, "As 4s": {"electrons_per_atom": 1.7, "centre_eV": -10.98, "lower_mark_eV": -12.5, "upper_mark_eV": -5.9}, "As 4p": {"electrons_per_atom": 3.4, "centre_eV": -3.36, "lower_mark_eV": -6.7, "upper_mark_eV": -0.8}}, "shares_within_0.3_eV_of_the_valence_band_top_percent": {"Ru 4d": 41, "Sb 5p": 30, "As 4p": 24, "As 4s": 1, "Sb 5s": 1, "the rest": 3}, "shares_within_0.3_eV_of_the_conduction_band_bottom_percent": {"Ru 4d": 61, "Sb 5p": 22, "As 4p": 12, "As 4s": 2, "Sb 5s": 1, "the rest": 1}, "shares_of_the_highest_filled_state_percent": {"Sb 5p": 36, "As 4p": 30, "Ru 4d": 27, "As 4s": 2, "Sb 5s": 1, "the rest": 3}, "shares_of_the_lowest_empty_state_percent": {"Ru 4d": 62, "Sb 5p": 21, "As 4p": 13, "As 4s": 1, "the rest": 1}}, "ground_state": {"method": "r²SCAN", "program": "our DFT code", "energy_above_hull_meV_per_atom": 20, "magnetic_order": "none"}, "notes_on_the_results": {"notes": ["The remaining notes are on the crystal's structure and ground state.", "In r²SCAN, a gap as narrow as this crystal's is often half the real one, or less."]}, "run_times": {"this_property": ["Our DFT code, r²SCAN single point with density of states (12 atoms, 150 k-points, 900-point k-mesh for the density of states): 38 s on 16 vCPUs (AMD EPYC)."]}}